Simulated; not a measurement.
{"formula": "Ba3CrO5", "space_group": "I4/mcm", "property": "orbital make-up of the electronic states", "method": {"name": "r²SCAN+U (U = 1 eV on Cr), with Löwdin's projections of the states", "program": "our DFT code", "known_error": "In our tests on eleven compounds of Cr to Ni, VASP's U, which acts on other orbitals than our DFT code's, gave the d states 1 to 9 points more of the valence edge, in one made the lowest empty state another band's, and moved the d states' centre up by up to 0.4 eV and the anion's p down by up to 0.6 in the five where those were compared, while another choice of orbitals often changes a share by 10 to 60% of itself."}, "notes": ["Our DFT code projects the states on free atoms' orbitals, made orthogonal by Löwdin's method, and our own script averages over energy, so counts and shares are approximate.", "A shell's centre is the mean energy of the middle 80% of its filled states, over all its element's atoms, and its marks are the means around their 10% and 90% points. Its count includes its share of the bonds, so a formally empty shell has one too.", "What a shell has below the lowest energy that is counted, as in the 2s bands of N, O and F, is left out, so its count can be short.", "Energies are from the valence-band top, and states are counted down to −12 eV, or −17 for Ba 5p. A shell may have gaps between its marks, so its centre is a mean and needn't be a level. Weight in a distant band can pull a mark far out, and the centre too.", "The U lowers the filled states of the shell that it acts on and raises the empty ones, so these figures depend on its size.", "The shares of the highest filled and the lowest empty state are means over any states that are degenerate with them. Those within 0.3 eV can differ, since a flatter band nearby can outweigh that state.", "The rest of the states lies in shells that aren't named, such as most elements' outer s, or in no orbital, as between the atoms. Most metals' empty p shells aren't projected on, so their neighbours' counts and shares take in part of that weight.", "The empty d shell of Ba is projected on for the shares, and not for the counts.", "The d shell of Ba is wide enough to take in part of the neighbours' states, so its weight in the filled states can be too high.", "These states are calculated without spin–orbit coupling, which would split Ba 5p.", "The remaining notes are on the crystal's structure and ground state.", "In our tests on oxides, the gap in r²SCAN with a U missed measured ones by 0.5 eV on average, and was about as often too wide as too narrow.", "r²SCAN+U can choose the wrong magnetic order, or give one to a crystal that really has none."], "caution": "The crystal's structure or ground state is in some doubt; see the notes after the results.", "values": {"filled_shells": {"Ba 5p": {"electrons_per_atom": 5.9, "centre_eV": -12.14, "lower_mark_eV": -12.7, "upper_mark_eV": -11.1}, "Cr 3d": {"electrons_per_atom": 4.0, "centre_eV": -3.66, "lower_mark_eV": -5.2, "upper_mark_eV": -0.1}, "O 2p": {"electrons_per_atom": 5.1, "centre_eV": -3.1, "lower_mark_eV": -4.6, "upper_mark_eV": -1.0}}, "shares_within_0.3_eV_of_the_valence_band_top_percent": {"Cr 3d": 48, "O 2p": 44, "Ba 5d": 5, "the rest": 4}, "shares_within_0.3_eV_of_the_conduction_band_bottom_percent": {"Cr 3d": 48, "Ba 5d": 24, "O 2p": 21, "the rest": 6}, "shares_of_the_highest_filled_state_percent": {"Cr 3d": 48, "O 2p": 44, "Ba 5d": 3, "the rest": 5}, "shares_of_the_lowest_empty_state_percent": {"Cr 3d": 46, "Ba 5d": 32, "O 2p": 14, "the rest": 7}}, "structure": {"cell": {"a": 7.285, "c": 11.722}, "sites": [["Ba", "4a", 0, 0, 0.25], ["Ba", "8h", 0.1799, 0.6799, 0], ["Cr", "4b", 0, 0.5, 0.25], ["O", "4c", 0, 0, 0], ["O", "16l", 0.1358, 0.6358, 0.3424]], "relaxed_in": "r²SCAN+U (U = 1 eV on Cr)", "starting_structure": "a calculated one from the Materials Project"}, "ground_state": {"method": "r²SCAN+U", "program": "our DFT code", "energy_above_hull_meV_per_atom": 0, "magnetic_order": "antiferromagnetic"}, "notes_on_the_results": {"notes": ["The highest energy at which Ba 5p holds most of the states is −11.33 eV, and the next band begins 5.95 eV above that.", "The remaining notes are on the crystal's structure and ground state.", "The electrons with a U may settle in several states, and this is the lowest that a search found in this cell."]}, "run_times": {"this_property": ["Our DFT code, r²SCAN+U single point with density of states, 2 runs (18 atoms, 5×5×5 k-mesh, 10×10×10 k-mesh for the density of states, spin-polarised): 63 s to 2.7 min each on 16 vCPUs.", "Of these, the runs added for the analysis of the shells used 43 vCPU-minutes.", "Of these, the runs added for the analysis of the band edges used 17 vCPU-minutes."]}}